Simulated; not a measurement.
{"formula": "La2FeAl", "space_group": "Cm", "property": "electric field gradients and quadrupole couplings", "method": {"name": "r²SCAN", "program": "dft", "known_error": "In our tests on 74 crystals, none a known magnet or with a U, 83 quadrupole couplings lay typically 10% from the measured ones, but small ones can be far off, and in four salts with nearly degenerate d orbitals Fe's Mössbauer splittings were mostly 1.6 to 3 times too large."}, "notes": ["The gradients are for atoms at rest. Vzz is the tensor's principal value of largest size. A coupling is the size of eQVzz/h, for the isotope's tabulated quadrupole moment Q (Stone, IAEA, INDC(NDS)-0833, 2021). A site's number counts its element's sites in the structure's order.", "The gradients are those of the magnetic state, whose order, uneven filling of the orbitals or slight distortion can give a site a gradient or an asymmetry that the structure's symmetry forbids. Where it makes a site's atoms differ, the largest is given. An NQR line leaves out the hyperfine field of that order, which would split it.", "The remaining notes are on the crystal's structure and ground state.", "r²SCAN puts the magnetic metals Cr, Fe and Co too low in energy beside many of their compounds, so one that has been made can seem unstable, most of all where that element is among its competing phases.", "r²SCAN can give a metal moments that are too large, or that the real one lacks, and can choose the wrong order."], "caution": "Some of these results are doubtful; see the notes after them.", "structure": {"cell": {"a": 8.334, "b": 3.625, "c": 7.726, "beta": 106.78}, "sites": [["La", "2a", 0, 0, 0], ["La", "2a", 0.1466, 0, 0.5516], ["Fe", "2a", 0.4744, 0, 0.2713], ["Al", "2a", 0.7743, 0, 0.2785]], "relaxed_in": "r²SCAN", "starting_structure": "a calculated one from the Alexandria database"}, "values": {"sites": {"La1": {"Vzz_1e21_V_per_m2": 10.3, "asymmetry": 0.82, "isotope": "139La", "quadrupole_coupling_size_MHz": 51.2, "highest_NQR_line_MHz": 10.2}, "La2": {"Vzz_1e21_V_per_m2": -8.36, "asymmetry": 0.85, "isotope": "139La", "quadrupole_coupling_size_MHz": 41.7, "highest_NQR_line_MHz": 8.23}, "Fe": {"Vzz_1e21_V_per_m2": -5.71, "asymmetry": 0.44}, "Al": {"Vzz_1e21_V_per_m2": -3.5, "asymmetry": 0.37, "Vzz_axis": "along a (towards a neighbouring Fe)", "isotope": "27Al", "quadrupole_coupling_size_MHz": 12.4, "highest_NQR_line_MHz": 3.63}}}, "ground_state": {"method": "r²SCAN", "program": "dft", "energy_above_hull_meV_per_atom": 230, "magnetic_order": "ferromagnetic", "kind_of_order_is_decided_in_this_method": false}, "notes_on_the_results": {"notes": ["By Löwdin's projections, Al's p orbital along the axis of Vzz holds 0.83 electrons, and the two across it 0.73 each on average. These counts move charge from anions to cations, so they compare only between sites with like neighbours, and to about 0.03 electron. In our tests an imbalance of under 0.2 electron followed the gradient poorly.", "At La1, La2 and Fe, a coarser mesh of k-points may change the gradient by up to a quarter, or by 0.04 × 10²¹ V/m² where it is small.", "Where the asymmetry is near 1, Vzz's sign and axis say little.", "The remaining notes are on the crystal's structure and ground state.", "The magnetic order is undecided, since the lowest states are too close to rank with confidence."]}, "run_times": {"this_property": ["r²SCAN single point with electric field gradients, 2 runs (4 atoms, spin-polarised): 89 s (3,888 k-points) and 8.8 min (10,000 k-points) on 16 vCPUs.", "r²SCAN single point (4 atoms, 2,304 k-points, spin-polarised): 1.8 min on 16 vCPUs (AMD EPYC).", "Together these used 3.2 vCPU-hours."]}}